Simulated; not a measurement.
{"material": "amorphous Si₇₈K₂₂ oxide", "family": "silicate glasses and oxynitrides", "design": {"base": "Si", "second": "K", "second_percent": 22, "third": null, "third_percent": 0, "fourth": null, "fourth_percent": 0, "nitrogen": 0}, "nominal_atomic_percent": {"K": 8.24, "O": 62.55, "Si": 29.21}, "method": "One cell of this glass, which learned potentials quenched from the melt and DFT then relaxed. One cell's values scatter about the glass's. Springs kept the hot anions from pairing. So fast a quench leaves more disorder than a real glass has, and the composition may really crystallise or unmix. VASP then calculated the cells in r²SCAN+rVV10 at one k-point, without spin. A cell counts as relaxed if no force is over 0.15 eV/Å. A learned potential proposes how the ions follow a strain or a field, and directions in which it slides are pinned. That can leave one cell's modulus a fifth too high. The moduli are Voigt's averages, an upper bound. Neighbours are counted within 1.32 times the cation's usual distance to its three nearest anions, and their means are over the cations. The mean bond length averages each kind of bond's median. The formation energy is from the elements' crystals and molecules, whose runs had their own cutoff and k-meshes, with no correction. The electrons' responses are plain r²SCAN's. The spectrum is of independent electrons on a finer mesh, with the empty bands raised by HSE06's shift. Tauc's line is fitted where α is 30,000 to 200,000 per cm, and no gap is given where it ends well below the cells' lowest transitions. The index is at 633 nm, from ε∞ in a finite field, with that spectrum's dispersion.", "check_against_measurements": {"summary": "Against measurements on dense films and bulk glasses of oxides and oxynitrides, this method's mean error, and its root-mean-square error in a change, were: density 1% low and 5% (45 cases); Young's modulus 18% low and 21% (29 cases); index 1% high and 3% (34 cases); dielectric constant κ 3% low and 37% (76 cases); Tauc gap 13% low and 23% (31 cases, and 1 with no value). Over amorphous materials of all sorts, they were 1% high and 2% for 50 bond lengths, and 1% high and 13% for 53 coordination numbers. No formation energy or thermal conductivity was compared.", "properties": {"density": {"bar": "met", "least_change_taken_as_resolved": "12%"}, "Young's modulus": {"bar": "missed, with an error in a change of 21% (23% among films), against a bar of 11% and 64% for predicting no change", "least_change_taken_as_resolved": "26%"}, "refractive index": {"bar": "missed, with an error in a change of 4.1% among films, against a bar of 3.5% and 19% for predicting no change", "least_change_taken_as_resolved": "7%"}, "dielectric constant κ": {"bar": "missed, with an error in a change of 37% (45% among films), against a bar of 15% and 90% for predicting no change", "least_change_taken_as_resolved": "45%"}, "Tauc gap": {"bar": "missed, with an error in a change of 23%, against a bar of 9% and 39% for predicting no change", "least_change_taken_as_resolved": "26%"}, "mean bond length": {"bar": "missed, with an error in a change of 2.7% among films, against a bar of 2% and 22% for predicting no change", "least_change_taken_as_resolved": "4%"}, "mean coordination number": {"bar": "missed, with an error in a change of 13% (15% among films), against a bar of 10% and 69% for predicting no change", "least_change_taken_as_resolved": "17%"}}}, "atoms_in_the_cell": {"K": 8, "O": 62, "Si": 29}, "density_g_per_cm3": 2.284, "youngs_modulus_gpa": 50.334, "mean_coordination": 4.622, "mean_bond_length_angstrom": 2.051, "formation_energy_ev_per_atom": -2.896, "static_dielectric_constant": 5.038, "refractive_index": 1.478, "tauc_gap_ev": 6.559, "bulk_modulus_gpa": 29.915, "shear_modulus_gpa": 20.636, "electronic_dielectric_constant": 2.159, "hse06_gap_between_levels_at_gamma_ev": 5.436, "failures": [], "structure_from_the_learned_potential": {"cubic_cell_side_angstrom": 11.565, "positions_angstrom": {"K": [[1.483, 8.011, 5.493], [5.636, 7.59, 2.018], [4.354, 1.617, 9.324], [10.359, 6.861, 8.294], [5.858, 8.104, 7.782], [10.929, 10.179, 10.872], [1.648, 9.261, 2.456], [9.599, 9.45, 6.316]], "O": [[9.554, 2.786, 11.312], [5.653, 10.294, 0.904], [5.928, 8.298, 10.847], [3.474, 5.82, 0.037], [7.979, 7.669, 9.277], [11.134, 5.291, 0.701], [3.253, 10.704, 5.176], [3.754, 5.648, 7.753], [2.449, 4.342, 5.908], [9.698, 5.131, 3.894], [5.873, 5.793, 4.209], [9.587, 0.808, 1.54], [11.296, 2.822, 1.656], [6.555, 3.356, 11.361], [7.541, 4.019, 4.781], [0.042, 0.33, 8.577], [9.495, 2.463, 4.748], [4.256, 10.307, 10.184], [5.86, 10.159, 5.206], [1.74, 10.032, 9.221], [7.01, 10.611, 7.499], [6.233, 5.369, 6.796], [4.46, 3.531, 4.386], [4.764, 11.332, 3.142], [10.636, 7.678, 1.729], [4.934, 0.521, 6.656], [2.455, 0.188, 7.505], [8.472, 7.431, 3.088], [9.844, 0.649, 6.587], [6.07, 3.742, 2.377], [1.429, 5.919, 10.011], [6.895, 10.62, 10.163], [0.498, 9.94, 6.834], [1.777, 3.942, 8.427], [9.832, 2.253, 8.698], [9.269, 9.823, 2.036], [4.579, 3.294, 7.009], [8.171, 7.966, 0.528], [1.136, 6.273, 7.22], [4.074, 5.386, 2.497], [8.136, 6.53, 5.471], [7.304, 11.508, 2.556], [4.069, 8.752, 3.642], [1.847, 4.382, 1.745], [8.784, 3.19, 2.365], [9.08, 11.304, 8.934], [5.615, 1.355, 1.172], [10.518, 7.574, 4.862], [1.105, 3.489, 11.015], [9.408, 11.496, 4.087], [10.848, 4.43, 9.485], [2.955, 1.768, 5.508], [2.053, 10.217, 0.245], [3.001, 8.09, 10.356], [6.876, 1.376, 8.81], [10.779, 7.548, 10.683], [8.268, 4.233, 9.539], [6.909, 5.928, 11.047], [4.082, 3.388, 0.733], [1.366, 7.192, 0.704], [7.413, 0.807, 5.545], [5.649, 4.454, 9.179]], "Si": [[4.489, 10.124, 4.241], [7.424, 11.495, 8.891], [0.899, 4.424, 9.692], [6.321, 11.36, 6.224], [5.059, 4.686, 7.703], [0.527, 4.007, 0.901], [6.972, 5.429, 5.363], [11.309, 6.924, 0.435], [3.321, 4.738, 1.218], [3.578, 3.227, 5.697], [2.325, 6.812, 11.011], [10.108, 0.762, 8.193], [8.891, 11.298, 2.551], [5.663, 9.895, 10.891], [9.761, 2.413, 1.314], [5.811, 11.519, 1.945], [2.706, 9.721, 10.487], [9.008, 1.01, 5.259], [5.14, 4.588, 3.408], [9.115, 8.208, 1.813], [9.353, 6.707, 4.322], [3.365, 0.375, 6.205], [5.621, 2.951, 1.032], [2.188, 5.15, 7.324], [6.858, 4.516, 10.268], [8.902, 3.726, 3.913], [9.619, 3.4, 9.794], [7.387, 7.482, 10.704], [1.15, 10.824, 7.937]]}}, "structure_relaxed_by_dft": {"cubic_cell_side_angstrom": 11.55, "positions_angstrom": {"K": [[1.479, 8.008, 5.454], [5.644, 7.567, 2.012], [4.345, 1.628, 9.342], [10.329, 6.842, 8.256], [5.732, 8.122, 7.857], [10.916, 10.17, 10.866], [1.648, 9.244, 2.462], [9.562, 9.421, 6.322]], "O": [[9.536, 2.78, 11.287], [5.62, 10.285, 0.915], [5.911, 8.285, 10.844], [3.49, 5.833, 0.047], [7.94, 7.65, 9.245], [11.12, 5.279, 0.682], [3.251, 10.673, 5.184], [3.745, 5.643, 7.742], [2.45, 4.35, 5.878], [9.694, 5.123, 3.885], [5.88, 5.802, 4.213], [9.564, 0.799, 1.53], [11.282, 2.813, 1.646], [6.562, 3.339, 11.344], [7.536, 4.011, 4.783], [0.045, 0.322, 8.582], [9.493, 2.458, 4.743], [4.258, 10.294, 10.158], [5.857, 10.145, 5.207], [1.757, 10.001, 9.181], [6.99, 10.603, 7.509], [6.226, 5.361, 6.797], [4.481, 3.524, 4.385], [4.743, 11.322, 3.155], [10.62, 7.66, 1.711], [4.924, 0.525, 6.654], [2.44, 0.202, 7.491], [8.454, 7.403, 3.077], [9.834, 0.631, 6.582], [6.083, 3.767, 2.369], [1.447, 5.896, 9.993], [6.894, 10.609, 10.174], [0.481, 9.931, 6.814], [1.772, 3.931, 8.39], [9.817, 2.248, 8.678], [9.249, 9.801, 2.031], [4.561, 3.284, 7.006], [8.156, 7.955, 0.518], [1.131, 6.283, 7.206], [4.066, 5.387, 2.514], [8.148, 6.519, 5.477], [7.285, 11.48, 2.564], [4.078, 8.723, 3.64], [1.845, 4.392, 1.736], [8.767, 3.181, 2.358], [9.068, 11.284, 8.936], [5.61, 1.362, 1.187], [10.518, 7.579, 4.832], [1.109, 3.471, 10.989], [9.393, 11.474, 4.083], [10.836, 4.425, 9.463], [2.949, 1.766, 5.482], [2.055, 10.19, 0.235], [3.009, 8.076, 10.316], [6.869, 1.385, 8.821], [10.763, 7.543, 10.649], [8.255, 4.238, 9.512], [6.894, 5.915, 11.042], [4.088, 3.397, 0.732], [1.365, 7.188, 0.686], [7.405, 0.814, 5.547], [5.628, 4.444, 9.177]], "Si": [[4.487, 10.1, 4.243], [7.414, 11.483, 8.896], [0.902, 4.41, 9.665], [6.314, 11.35, 6.224], [5.049, 4.676, 7.698], [0.533, 3.995, 0.891], [6.976, 5.425, 5.368], [11.295, 6.91, 0.416], [3.326, 4.744, 1.224], [3.576, 3.225, 5.68], [2.336, 6.803, 10.986], [10.097, 0.754, 8.186], [8.873, 11.276, 2.549], [5.655, 9.884, 10.889], [9.746, 2.406, 1.305], [5.792, 11.51, 1.957], [2.709, 9.703, 10.455], [9.002, 1.007, 5.255], [5.149, 4.595, 3.411], [9.099, 8.187, 1.806], [9.351, 6.697, 4.312], [3.358, 0.377, 6.194], [5.626, 2.957, 1.036], [2.181, 5.153, 7.298], [6.848, 4.505, 10.256], [8.893, 3.718, 3.906], [9.602, 3.398, 9.772], [7.369, 7.466, 10.685], [1.145, 10.809, 7.919]]}}, "run_times": ["melt and quench on the learned potential PET-MAD-S 1.6 (with VASP's single points, to correct its pressure), 6 runs (99 atoms): 6,465 to 7,270 s each on 4 vCPUs (AMD EPYC).", "r²SCAN+rVV10 relaxation in VASP, 6 runs (99 atoms): 261 to 1,475 s each on 16 vCPUs (AMD EPYC, Intel Xeon).", "r²SCAN response to a field in VASP, 4 runs (99 atoms): 767 to 1,570 s each on 16 vCPUs (AMD EPYC, Intel Xeon).", "r²SCAN+rVV10 force constants in VASP, 4 runs (99 atoms): 610 to 938 s each on 16 vCPUs (AMD EPYC, Intel Xeon).", "r²SCAN+rVV10 elastic constants in VASP, 6 runs (99 atoms): 670 to 1,034 s each on 16 vCPUs (AMD EPYC, Intel Xeon).", "HSE06 levels in VASP, 4 runs (99 atoms): 135 to 214 s each on 16 vCPUs (AMD EPYC, Intel Xeon).", "r²SCAN optical spectrum in VASP, 4 runs (99 atoms): 458 to 959 s each on 16 vCPUs (AMD EPYC, Intel Xeon).", "r²SCAN response to a field in VASP (again, by damped steps, as the Born charges had missed their sum rule) (99 atoms): 2,000 s on 16 vCPUs (Intel Xeon)."]}